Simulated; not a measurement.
{"formula": "SrLaCrO4", "space_group": "I4mm", "property": "surface energy and band edges", "of": {"face": "(1 0 0)", "termination": "SrLaCrO4, with SrLaCrO4 at 1.93 Å beneath it as cut"}, "method": {"name": "r²SCAN+U (U = 1 eV on Cr) on a slab, with HSE06 for the band edges that are marked so", "program": "dft", "known_error": "Magnets with a gap are untested, and on ten faces of other crystals ionisation energies were on average 0.8 eV too low in r²SCAN and 0.4 eV off in HSE06, and up to 1.7 and 1.1 too low. No slab in those tests had a U."}, "notes": ["The slab was started in the crystal's magnetic order, and no other was tried at the face.", "The band edges are the crystal's own, and leave out the face's states in the gap.", "The moments are sizes, for each element's outermost atoms, however deep those lie. Each is within a sphere whose radius is about 0.4 of its atom's shortest bond, so a change in that bond at the face changes the value by that alone.", "The cut breaks 12.5 La–O (2.57 to 2.75 Å), 12.5 Sr–O (2.65 to 2.76 Å) and 4.2 Cr–O (1.94 Å) bonds per nm², for the two new faces together.", "With a U, the d or f electrons at a face may have several states, and no other was sought.", "The slab is bare and stoichiometric. A learned potential (PET-OMat) chose its cut and starting positions, from which r²SCAN+U relaxed it, with its middle held. A reconstruction may have been missed.", "The remaining notes are on the crystal's structure and ground state.", "In our tests on oxides, the gap in r²SCAN with a U missed measured ones by 0.5 eV on average, and was about as often too wide as too narrow.", "r²SCAN+U can choose the wrong magnetic order, or give one to a crystal that really has none."], "caution": "Some of these results are doubtful; see the notes after them.", "values": {"surface_energy_J_per_m2": 1.3, "ionisation_energy_eV": 3.45, "electron_affinity_eV": 0.98, "ionisation_energy_hse06_eV": 4.29, "electron_affinity_hse06_eV": 0.58, "gap_at_face_eV": 2.08, "filled_surface_states_above_valence_top_eV": 0.23, "empty_surface_states_below_conduction_bottom_eV": 0.16, "tensile_surface_stress_averaged_over_directions_N_per_m": 1.0, "outer_atoms_move_out_from_slab_middle_A": {"La": -0.18, "O": {"least": -0.34, "greatest": 0.16}, "Sr": -0.17, "Cr": -0.11}, "moment_within_spheres_of_topmost_atoms_μB": {"Cr": 2.28}, "their_moment_within_spheres_in_the_crystal_μB": {"Cr": 2.32}}, "structure": {"cell": {"a": 3.871, "c": 12.416}, "sites": [["Sr", "2a", 0, 0, 0], ["La", "2a", 0, 0, 0.2824], ["Cr", "2a", 0, 0, 0.6387], ["O", "2a", 0, 0, 0.4724], ["O", "2a", 0, 0, 0.804], ["O", "4b", 0, 0.5, 0.1458]], "relaxed_in": "r²SCAN+U (U = 1 eV on Cr)", "starting_structure": "a calculated one, made by putting other elements into a structure from the Materials Project or the Crystallography Open Database and relaxing it with the learned potential PET-OMat", "slab": {"atoms": 126, "thickness_A": 17.4, "surface_cell": {"a": 7.74, "b": 12.42, "gamma": 90.0}}}, "ground_state": {"method": "r²SCAN+U", "program": "dft", "energy_above_hull_meV_per_atom": 0, "magnetic_order": "antiferromagnetic"}, "notes_on_the_results": {"notes": ["Those differ slightly, which adds to the error of any difference between the runs, and can by itself fail a check.", "The lowest of the face's empty states lies only 1.14 eV under the vacuum level, and so may reach well outside the face."]}, "run_times": {"this_property": ["The learned potential PET-OMat, first guess at the structure, which DFT may not use (14 atoms): 10 s on 4 vCPUs (AMD EPYC).", "The learned potential PET-OMat, screening and relaxations of candidate slabs, 6 runs: from 71 s (at most 96 atoms, 1 face) to 5.0 min (at most 96 atoms, 10 faces) on 16 vCPUs (AMD EPYC), summing to 16 min.", "r²SCAN+U single point, 2 runs (42 atoms, spin-polarised, cell with vacuum): 2.8 min (16 k-points) and 15 min (100 k-points) on 16 vCPUs (AMD EPYC).", "r²SCAN+U single point, 4 runs (14 atoms, spin-polarised): from 14 s (4×4×4 k-mesh) to 22 s (81 k-points) on 4 vCPUs (AMD EPYC), summing to 73 s.", "r²SCAN+U single point, 18 runs (spin-polarised): from 14 s (14 atoms, 78 k-points) to 15 min (70 atoms, 56 k-points, cell with vacuum) on 16 vCPUs, summing to 66 min.", "r²SCAN+U relaxation in a fixed cell, 4 runs (spin-polarised, cell with vacuum): from 42 s (28 atoms, 9 k-points, 6 steps) to 8.0 min (126 atoms, 6 k-points, 7 steps) on 16 vCPUs, summing to 12 min.", "r²SCAN+U single point with band energies, 2 runs (spin-polarised, cell with vacuum): 2.3 min (42 atoms, 12 k-points, bands at 29 k-points) and 7.7 min (126 atoms, 6 k-points, bands at 14 k-points) on 16 vCPUs (AMD EPYC).", "r²SCAN+U single point with band energies (14 atoms, 36 k-points, bands at 1 k-point, spin-polarised): 11 s on 4 vCPUs (AMD EPYC).", "HSE06 single point (14 atoms, 36 k-points, spin-polarised): 13 s on 16 vCPUs (AMD EPYC).", "HSE06 single point, 2 runs (spin-polarised, cell with vacuum): 83 s (28 atoms, 6 k-points) and 4.2 min (84 atoms, 2 k-points) on 16 vCPUs (AMD EPYC).", "Together these used 34 vCPU-hours.", "These runs were for 7 cuts of its faces together."]}}